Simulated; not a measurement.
{"title": "The residual resistivity of WSi2 (C11b) with H between the sites, 12.2 for each 100 of all its sites", "composition, at.%": {"W": 29.7, "Si": 59.4, "H": 10.8}, "the perfect crystal": "WSi2 (C11b), I4/mmm (139)", "series": ["The residual resistivity of WSi2 (C11b) with H between the sites", "The residual resistivity of WSi2 (C11b) with defects, about 12 for each 100 of all the crystal's sites", "The residual resistivity of conductors with H between the sites, about 12 for each 100 of all the crystal's sites"], "method": "The Kubo–Greenwood formula, summed by our own script on the levels and velocities of plane-wave PAW DFT in VASP 6.6.1, in r²SCAN, PBEsol and LDA, all on structures that PBEsol relaxed at 400 eV on 2×2×2 k-points. Each method has one self-consistent run on each cell, on 8 other inequivalent k-points, at 400 eV, with a Gaussian smearing of 0.1 eV and the PBE PAW datasets H, Si and W. The runs have no spin, and no moments were tried. A periodic cell conducts perfectly by itself, so each one's conductivity, as a mean over directions, was summed with an added scattering rate η of 0.1 to 0.5 eV (a Lorentzian's half width), and fitted to 1/(ρ + aη) + cη. The result is the cells' mean ρ, and the extrapolation is our own. The atoms are at rest, so it leaves out phonons, as well as grain boundaries, surfaces, spin–orbit coupling and localisation beyond the cell.", "structures found by": "Three supercells of different shapes each had 63 W and 126 Si sites. In each, 23 H atoms were put at random, but at least 2.1 Å apart, on images of one place. That place is the lowest that the learned potential PET-MAD found for a lone one, by relaxing it from 8 holes and points between neighbours. Each cell was shaken and relaxed on PET-MAD, and PBEsol then relaxed its atoms and its cell. The disorder is frozen in, and wasn't annealed. We didn't calculate whether the crystal would hold so much, or would hold it in this form, so a real film may instead have other defects, clusters or a second phase.", "our tests": "We compared about 680 of our results with about 3 defects for each 100 sites, in PBEsol, with the dilute limit by another method and program, which they needn't match exactly. In hosts with ample carriers, about 530 defects with no spin gave a median of 0.99 times that limit, with four fifths between 0.78 and 1.22 times, and all between 0.3 and 2.5. Another 70 weak scatterers, whose limit is under 5 µΩ·cm, gave 0.8 to 2.3 times, and 34 that were run with spin 0.2 to 1.9. In semimetals and other hosts with few carriers, 46 gave 0.1 to 3.3 times. That leaves out the cases that we call unresolved and ten whose guests lay in another place, and no larger amount was compared. The functionals share these errors, so their spread is no bound on them.", "lab check": "This method narrowly passed its lab check on crystals. r²SCAN (or PBEsol, for three with moments) was off by a factor of 1.32 on average, where our limit for passing is 1.35, against the measured residual resistivities of 21 crystals with 2 to 26% of vacancies or solutes. It gave 0.6 to 1.3 times the measured value, but 3.5 times for one nitride whose perfect crystal is unstable. It put in the right order all ten pairs that differ only in amount, and whose measured values differ by over 20%. None had interstitials or exchanged atoms, and none was of NiAl, TiN, Ru, Mo, Rh or Ir.", "doubts": ["Some of these results are doubtful; see the notes after them."], "results": {"r²SCAN": {"the residual resistivity, in µΩ·cm": 15.2, "the same from each cell alone, µΩ·cm": [12.8, 16.2, 16.8], "the same from η of 0.2 to 0.6 eV, µΩ·cm": 17.4, "the same for the perfect crystal, which should give zero, µΩ·cm": 1.3, "states at the Fermi level, per eV and atom": 0.21, "the perfect crystal's states there": 0.069}, "PBEsol": {"the residual resistivity, in µΩ·cm": 12.9, "the same from each cell alone, µΩ·cm": [10.4, 14.1, 14.3], "the same from η of 0.2 to 0.6 eV, µΩ·cm": 14.9, "the same for the perfect crystal, which should give zero, µΩ·cm": 1.2, "states at the Fermi level, per eV and atom": 0.23, "the perfect crystal's states there": 0.073}, "LDA": {"the residual resistivity, in µΩ·cm": 12.6, "the same from each cell alone, µΩ·cm": [10, 13.8, 14.0], "the same from η of 0.2 to 0.6 eV, µΩ·cm": 14.6, "the same for the perfect crystal, which should give zero, µΩ·cm": 1.2, "states at the Fermi level, per eV and atom": 0.22, "the perfect crystal's states there": 0.074}}, "the methods' range, as % of their mean": 19, "the resistivity over the number of defects for each 100 of all the sites, µΩ·cm": {"r²SCAN": 1.2, "PBEsol": 1.1, "LDA": 1.0}, "each element's rough share of the states at the Fermi level within the atoms' spheres, in r²SCAN, %": {"W": 67, "Si": 33, "H": 0}, "the relaxed cells, in PBEsol": {"density, g/cm³": 9.65, "the perfect crystal's density, g/cm³": 9.95, "swelling over the perfect crystal with as many sites, % by volume (unsure by 0.5 points or more)": 3.3, "a guest's mean number of host atoms within 1.25 times its distance from the second nearest": {"Si": 2.1, "W": 2.0}, "the largest principal strain of any cell against the perfect crystal, at equal volumes, % (unsure by up to 2 points)": 0.1, "rms move of the atoms from their sites, Å": 0.08, "shortest and typical distance from an atom of the first element to the nearest of the second, Å": {"H–H": [2.1, 2.85], "H–W": [1.83, 1.86], "H–Si": [1.68, 1.78], "W–W": [3.16, 3.21], "W–Si": [2.49, 2.57], "Si–Si": [2.44, 2.56]}}, "the first cell": {"vectors, Å": [[-11.335, 4.852, 3.938], [6.482, 9.699, 7.894], [1.611, 8.089, -11.84]], "atoms, Å": [["H", 4.84, 16.17, -3.06], ["H", -8.09, 6.51, 0.88], ["H", 1.81, 6.45, 4.79], ["H", 0.0, 8.05, -3.06], ["H", -0.03, 1.62, -0.9], ["H", 1.59, 12.94, 3.02], ["H", -3.2, 11.32, 8.77], ["H", 1.64, 9.72, 3.02], ["H", 3.25, 11.24, -3.04], ["H", 1.61, 16.19, 3.05], ["H", -1.84, 6.43, 4.81], ["H", -4.9, 12.94, -4.84], ["H", -9.69, 11.38, -4.82], ["H", -3.23, 4.93, 3.03], ["H", -3.33, 11.32, -7.01], ["H", -0.11, 14.55, -0.89], ["H", -1.63, 9.96, 7.09], ["H", -4.85, 6.5, 0.88], ["H", -0.03, 14.42, -4.82], ["H", -3.21, 4.87, 0.93], ["H", -6.47, 8.0, -3.09], ["H", 1.58, 6.47, -4.84], ["H", -3.29, 17.77, 0.87], ["Si", 1.63, 8.26, -9.25], ["Si", 1.63, 8.12, -6.58], ["Si", -1.6, 11.17, -9.24], ["Si", -1.52, 11.27, -6.56], ["Si", -1.63, 4.83, -1.32], ["Si", -1.45, 4.85, 1.34], ["Si", -0.15, 6.46, -5.32], ["Si", -0.01, 6.32, -2.57], ["Si", 1.64, 11.31, -9.21], ["Si", 1.67, 11.29, -6.59], ["Si", 1.62, 4.86, -1.28], ["Si", 1.64, 4.86, 1.31], ["Si", -6.64, 12.96, -5.3], ["Si", -6.47, 12.96, -2.63], ["Si", -6.48, 6.5, 2.66], ["Si", -6.49, 6.5, 5.25], ["Si", -4.83, 8.1, -1.32], ["Si", -4.88, 8.26, 1.34], ["Si", -3.23, 9.68, -5.25], ["Si", -3.23, 9.71, -2.63], ["Si", -3.13, 12.91, -5.27], ["Si", -3.26, 12.9, -2.64], ["Si", -3.23, 6.67, 2.58], ["Si", -1.85, 14.62, -6.52], ["Si", -1.63, 8.1, -1.31], ["Si", -1.59, 8.1, 1.28], ["Si", 0.02, 9.68, -5.26], ["Si", 0.0, 9.83, -2.58], ["Si", 0.04, 12.75, -5.29], ["Si", -0.01, 12.91, -2.63], ["Si", 0.03, 6.5, 2.61], ["Si", 1.63, 14.55, -6.55], ["Si", 1.62, 8.08, -1.28], ["Si", 1.63, 8.07, 1.29], ["Si", 3.25, 9.69, -5.27], ["Si", 3.26, 9.53, -2.57], ["Si", 3.25, 12.91, -5.26], ["Si", 3.26, 13.04, -2.61], ["Si", 3.26, 6.47, 2.61], ["Si", 5.04, 14.57, -6.52], ["Si", -7.98, 11.34, -1.34], ["Si", -8.08, 11.32, 1.33], ["Si", -8.09, 8.1, 6.57], ["Si", -6.47, 16.18, -2.65], ["Si", -6.48, 9.75, 2.65], ["Si", -6.48, 9.72, 5.25], ["Si", -4.84, 11.33, -1.31], ["Si", -4.87, 11.33, 1.3], ["Si", -4.9, 8.13, 6.59], ["Si", -3.28, 16.19, -2.65], ["Si", -3.22, 9.74, 2.63], ["Si", -3.28, 9.72, 5.24], ["Si", -1.64, 11.33, -1.31], ["Si", -1.66, 11.32, 1.28], ["Si", -1.63, 8.13, 6.54], ["Si", -0.01, 16.18, -2.62], ["Si", -0.14, 9.72, 2.58], ["Si", 0.02, 9.73, 5.25], ["Si", 1.63, 11.32, -1.29], ["Si", 1.63, 11.31, 1.28], ["Si", 1.63, 8.11, 6.57], ["Si", 3.1, 16.19, -2.59], ["Si", 3.4, 9.7, 2.58], ["Si", 3.25, 9.69, 5.25], ["Si", 4.86, 11.28, -1.28], ["Si", 4.9, 11.31, 1.29], ["Si", 4.88, 8.14, 6.59], ["Si", 6.59, 16.17, -2.6], ["Si", -6.45, 12.92, 2.65], ["Si", -6.46, 12.91, 5.23], ["Si", -4.87, 14.55, -1.32], ["Si", -4.86, 14.54, 1.31], ["Si", -4.87, 17.74, -1.31], ["Si", -5.03, 17.77, 1.35], ["Si", -4.88, 11.32, 6.56], ["Si", -3.37, 19.4, -2.6], ["Si", -3.26, 12.93, 2.62], ["Si", -3.29, 12.96, 5.22], ["Si", -1.8, 14.55, -1.37], ["Si", -1.68, 14.54, 1.3], ["Si", -1.63, 17.76, -1.32], ["Si", -1.5, 17.8, 1.33], ["Si", -1.63, 11.53, 6.47], ["Si", 0.14, 19.4, -2.57], ["Si", -0.16, 12.93, 2.58], ["Si", 0.02, 12.95, 5.24], ["Si", 1.71, 14.53, -1.32], ["Si", 1.64, 14.55, 1.29], ["Si", 1.62, 17.77, -1.28], ["Si", 1.63, 17.8, 1.3], ["Si", 1.62, 11.32, 6.57], ["Si", 3.22, 19.38, -2.64], ["Si", 3.39, 12.92, 2.58], ["Si", 3.25, 12.95, 5.25], ["Si", 4.87, 14.57, -1.28], ["Si", 4.88, 14.52, 1.28], ["Si", 4.86, 17.8, -1.31], ["Si", -1.62, 8.12, -6.61], ["Si", 4.72, 11.32, 6.52], ["Si", -1.62, 1.62, 1.3], ["Si", 6.49, 12.93, 2.63], ["Si", 0.01, 3.24, -2.65], ["Si", -4.85, 14.56, 6.57], ["Si", -4.86, 14.55, 9.18], ["Si", -3.26, 16.13, 2.64], ["Si", -3.24, 16.17, 5.25], ["Si", -1.65, 21.03, -1.3], ["Si", -8.09, 11.3, -6.6], ["Si", -1.66, 14.53, 6.57], ["Si", -8.11, 4.71, 1.34], ["Si", -0.14, 16.11, 2.58], ["Si", -0.01, 16.0, 5.32], ["Si", -4.89, 11.29, -9.18], ["Si", -5.03, 11.29, -6.54], ["Si", -4.83, 4.83, -1.33], ["Si", -5.03, 4.71, 1.38], ["Si", -3.1, 6.47, -5.31], ["Si", -3.22, 6.47, -2.63], ["Si", -3.23, 19.28, 2.62], ["Si", -9.72, 9.67, -2.64], ["Si", -9.59, 6.47, 2.6], ["Si", -9.68, 6.52, 5.24], ["Si", -8.12, 8.1, -1.33], ["Si", -8.09, 8.26, 1.35], ["Si", -6.49, 9.69, -5.25], ["Si", -6.46, 9.8, -2.61], ["W", -9.71, 12.94, -7.88], ["W", -3.25, 3.22, 0.01], ["W", -1.62, 4.85, -3.95], ["W", -0.01, 6.48, -7.89], ["W", 0.0, 3.24, 0.0], ["W", -9.72, 9.69, 0.0], ["W", -6.48, 12.93, -7.9], ["W", -6.47, 6.45, -0.03], ["W", -4.82, 8.11, -3.95], ["W", -3.24, 9.69, -7.9], ["W", -4.87, 4.87, 3.94], ["W", -3.21, 6.49, -0.02], ["W", -1.63, 8.09, -3.96], ["W", 0.01, 9.7, -7.9], ["W", 0.04, 12.9, -7.89], ["W", 0.0, 6.46, -0.01], ["W", 1.65, 8.11, -3.94], ["W", -8.09, 14.56, -3.95], ["W", 3.24, 12.92, -7.9], ["W", 3.24, 6.47, 0.0], ["W", -8.07, 11.32, -3.94], ["W", -8.09, 8.1, 3.93], ["W", -6.49, 9.71, -0.02], ["W", -4.86, 11.3, -3.95], ["W", -4.86, 8.1, 3.93], ["W", -3.25, 9.7, 0.0], ["W", -1.62, 11.31, -3.95], ["W", -1.61, 8.1, 3.94], ["W", -0.01, 9.72, -0.01], ["W", 1.62, 11.31, -3.95], ["W", 1.62, 8.1, 3.94], ["W", 3.25, 9.69, 0.0], ["W", -6.46, 16.16, -0.01], ["W", 4.86, 8.09, 3.95], ["W", -6.48, 12.93, -0.01], ["W", -4.87, 14.57, -3.95], ["W", -6.48, 9.71, 7.89], ["W", -4.86, 11.32, 3.94], ["W", -3.25, 12.94, -0.01], ["W", -1.65, 14.56, -3.94], ["W", -1.67, 17.76, -3.95], ["W", -1.62, 11.33, 3.94], ["W", -0.01, 12.92, 0.01], ["W", 1.64, 14.55, -3.94], ["W", 1.63, 17.78, -3.94], ["W", 1.63, 11.33, 3.95], ["W", 3.25, 12.93, 0.0], ["W", 4.87, 14.54, -3.96], ["W", 3.24, 9.72, 7.89], ["W", 4.87, 11.32, 3.95], ["W", -4.85, 17.79, 3.93], ["W", -4.85, 14.55, 3.93], ["W", -3.26, 16.15, -0.01], ["W", -3.25, 12.95, 7.88], ["W", -1.62, 14.55, 3.94], ["W", -0.01, 16.18, 0.01], ["W", -0.01, 12.91, 7.88], ["W", 1.64, 14.55, 3.95], ["W", 3.25, 16.17, 0.0], ["W", -3.25, 19.42, -0.01], ["W", -3.24, 16.17, 7.88], ["W", -1.63, 17.77, 3.93], ["W", -0.01, 19.39, -0.01]]}, "notes_on_the_results": {"doubts": ["The perfect crystal should give zero, but gives 1.2 µΩ·cm in PBEsol and 1.2 µΩ·cm in LDA, as the fit can take low transitions between a crystal's own bands for scattering. This value may be too high by about as much.", "The perfect crystal has few or slow carriers, which so few k-points sample poorly, so with few or weak defects the value may be off severalfold."]}, "run_times": ["relaxations with the learned potential PET-MAD, and not DFT, 5 runs (55 to 212 atoms): 39 to 79 s each on 4 vCPUs (AMD EPYC).", "PBEsol relaxation, in VASP, 4 runs (189 to 212 atoms): 219 to 1,822 s each on 32 vCPUs (AMD EPYC).", "r²SCAN single point with optical matrix elements, in VASP, 6 runs (189 to 212 atoms): 702 to 1,710 s each on 32 vCPUs (AMD EPYC, Intel Xeon).", "PBEsol single point with optical matrix elements, in VASP, 6 runs (189 to 212 atoms): 388 to 1,039 s each on 32 vCPUs (AMD EPYC, Intel Xeon).", "LDA single point with optical matrix elements, in VASP, 6 runs (189 to 212 atoms): 657 to 1,301 s each on 32 vCPUs (AMD EPYC, Intel Xeon)."]}